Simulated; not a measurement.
{"formula": "Sr2AgAu6Al", "space_group": "C2/m", "property": "plasma frequency and Fermi velocity", "method": {"name": "r²SCAN", "program": "The DFT code and BoltzTraP2 26.3.1", "known_error": "In our tests on 28 metals, its plasma frequencies missed the measured ones by 13% in the median and were mostly too high, most of all in the magnets Fe and FeSn, at 1.7 and 2.6 times the measured."}, "notes": ["BoltzTraP2 interpolated the bands from 632 irreducible k-points. The sums over the Fermi surface are at 300 K, without spin–orbit coupling. The plasma frequency is Drude's, unscreened. All electrons are taken to have one mean free path λ, which isn't calculated. Correlations that make electrons heavier are left out."], "structure": {"cell": {"a": 12.58, "b": 5.514, "c": 9.058, "beta": 131.25}, "sites": [["Sr", "4i", 0.2659, 0, 0.8152], ["Ag", "2a", 0, 0, 0], ["Au", "4i", 0.2505, 0, 0.387], ["Au", "8j", 0.0051, 0.248, 0.2699], ["Al", "2d", 0, 0.5, 0.5]], "relaxed_in": "r²SCAN", "starting_structure": "a calculated one from the Alexandria database"}, "values": {"plasma_frequency_eV": 4.0, "rms_fermi_velocity_1e5_m_per_s": 6.78, "resistivity_times_mean_free_path_1e-16_ohm_m2": 21.7, "lowest_plasma_frequency_eV": 3.21, "highest_plasma_frequency_eV": 4.56, "resistivity_times_mean_free_path_along_best_axis_1e-16_ohm_m2": 17.3, "resistivity_times_mean_free_path_along_worst_axis_1e-16_ohm_m2": 31.8}, "ground_state": {"method": "r²SCAN", "program": "dft", "energy_above_hull_meV_per_atom": 80, "magnetic_order": "none"}, "notes_on_the_results": {"notes": ["The plasma frequency is 4.56 eV along b, 4.10 at 7° from [10−1] and 3.21 at 17° from [101], with a root mean square of 4.00. On their own k-mesh, these sums have 0.31 states per eV and atom at the Fermi level.", "The resistivity times λ is 17.3 × 10⁻¹⁶ Ω m² along b, 20.4 at 5° from [10−1] and 31.8 at 19° from [101], with a harmonic mean of 21.7."]}, "run_times": {"this_property": ["r²SCAN single point with band energies, 5 runs (10 atoms, 200 k-points): from 17 s (bands at 320 k-points) to 47 s (bands at 632 k-points) on 16 vCPUs, summing to 2.5 min.", "BoltzTraP2, band interpolation and Boltzmann transport, 3 runs (10 atoms): from 4 s (4 bands, 94 irreducible k-points) to 8 s (5 bands, 632 irreducible k-points) on 4 vCPUs, summing to 17 s.", "Together these used 41 vCPU-minutes."]}}